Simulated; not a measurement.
{"formula": "NiRhBO5", "space_group": "P-1", "property": "electric field gradients and quadrupole couplings", "method": {"name": "r²SCAN+U (U = 2.4 eV on Ni)", "program": "our DFT code", "known_error": "In our tests on 74 crystals, none a known magnet or with a U, 83 quadrupole couplings lay typically 10% from the measured ones, but small ones can be far off, and in four salts with nearly degenerate d orbitals Fe's Mössbauer splittings were mostly 1.6 to 3 times too large."}, "notes": ["The gradients are for atoms at rest. Vzz is the tensor's principal value of largest size. A coupling is the size of eQVzz/h, for the isotope's tabulated quadrupole moment Q (Stone, IAEA, INDC(NDS)-0833, 2021). A site's number counts its element's sites in the structure's order.", "The gradient at Ni is less sure than the known error says. In our repeats of gradients over 0.3 × 10²¹ V/m² that passed our other checks, our DFT code's and VASP's sizes differed by over a quarter at 17 of 48 sites of Ni and 12 of 44 of Ir, against 4% of all others.", "The gradients are those of the magnetic state, whose order, uneven filling of the orbitals or slight distortion can give a site a gradient or an asymmetry that the structure's symmetry forbids. Where it makes a site's atoms differ, the largest is given. An NQR line leaves out the hyperfine field of that order, which would split it.", "The remaining notes are on the crystal's structure and ground state.", "r²SCAN+U can choose the wrong magnetic order, or give one to a crystal that really has none.", "With a U, an order of the d orbitals can distort a crystal far more than it really does."], "caution": "Some of these results are doubtful; see the notes after them.", "values": {"sites": {"Ni": {"Vzz_1e21_V_per_m2": 9.56, "asymmetry": 0.53, "isotope": "61Ni", "quadrupole_coupling_size_MHz": 37.4, "highest_NQR_line_MHz": 19.6}, "Rh1": {"Vzz_1e21_V_per_m2": 5.85, "asymmetry": 0.59}, "Rh2": {"Vzz_1e21_V_per_m2": -11.6, "asymmetry": 0.34}, "B": {"Vzz_1e21_V_per_m2": -0.19, "asymmetry": 0.69, "Vzz_axis": "at 51° to its shortest bond (to O)", "isotope": "11B", "quadrupole_coupling_size_MHz": 0.182, "highest_NQR_line_MHz": 0.098}, "O1": {"Vzz_1e21_V_per_m2": -10.5, "asymmetry": 0.59, "isotope": "17O", "quadrupole_coupling_size_MHz": 6.51, "highest_NQR_line_MHz": 1.84}, "O2": {"Vzz_1e21_V_per_m2": 5.6, "asymmetry": 0.56, "isotope": "17O", "quadrupole_coupling_size_MHz": 3.47, "highest_NQR_line_MHz": 0.987}, "O3": {"Vzz_1e21_V_per_m2": 8.08, "asymmetry": 0.88, "isotope": "17O", "quadrupole_coupling_size_MHz": 5.0, "highest_NQR_line_MHz": 1.35}, "O4": {"Vzz_1e21_V_per_m2": 7.21, "asymmetry": 0.41, "isotope": "17O", "quadrupole_coupling_size_MHz": 4.46, "highest_NQR_line_MHz": 1.3}, "O5": {"Vzz_1e21_V_per_m2": -7.89, "asymmetry": 0.66, "isotope": "17O", "quadrupole_coupling_size_MHz": 4.88, "highest_NQR_line_MHz": 1.37}}}, "structure": {"cell": {"a": 4.935, "b": 5.168, "c": 6.849, "alpha": 106.57, "beta": 101.43, "gamma": 108.44}, "sites": [["Ni", "2i", 0.3502, 0.7093, 0.2974], ["Rh", "1a", 0, 0, 0], ["Rh", "1b", 0, 0, 0.5], ["B", "2i", 0.3024, 0.6819, 0.7427], ["O", "2i", 0.0289, 0.6486, 0.8072], ["O", "2i", 0.0819, 0.8953, 0.2369], ["O", "2i", 0.3125, 0.4029, 0.6191], ["O", "2i", 0.3279, 0.8704, 0.6089], ["O", "2i", 0.4385, 0.201, 0.0607]], "relaxed_in": "r²SCAN+U (U = 2.4 eV on Ni)", "starting_structure": "a calculated one from the Alexandria database"}, "ground_state": {"method": "r²SCAN+U", "program": "our DFT code", "energy_above_hull_meV_per_atom": 146, "magnetic_order": "ferrimagnetic"}, "notes_on_the_results": {"notes": ["By Löwdin's projections, B's p orbital along the axis of Vzz holds 0.60 electrons, and the two across it 0.59 each on average. These counts move charge from anions to cations, so they compare only between sites with like neighbours, and to about 0.03 electron. In our tests an imbalance of under 0.2 electron followed the gradient poorly.", "At Ni, Rh1, Rh2, O1, O2, O3, O4 and O5, a coarser mesh of k-points may change the gradient by up to a quarter, or by 0.04 × 10²¹ V/m² where it is small.", "Where the asymmetry is near 1, Vzz's sign and axis say little.", "The remaining notes are on the crystal's structure and ground state.", "The crystal's relaxation moved far from the starting structure.", "The crystal's relaxation began in space group C2/c with 16 atoms in the primitive cell, and didn't keep that symmetry.", "The electrons with a U may settle in several states, and this is the lowest that a search found in this cell.", "The crystal comes out as a metal with its U, which suits insulators: a U favours moments, and an order of charges or orbitals that would open a gap can be missed.", "The ground state leaves out spin–orbit coupling, which is strong on Rh, and can change or remove the moments, and with them the order and any gap."]}, "run_times": {"this_property": ["Our DFT code, r²SCAN+U single point with electric field gradients, 2 runs (16 atoms, spin-polarised): 2.1 min (630 k-points) and 5.4 min (1,404 k-points) on 16 vCPUs (AMD EPYC).", "Our DFT code, r²SCAN+U single point (16 atoms, 700 k-points, spin-polarised): 1.9 min on 16 vCPUs (AMD EPYC).", "Together these used 2.5 vCPU-hours."]}}